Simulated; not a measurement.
{"conductor": "Ta (bcc)", "boundary": "Σ61 (954)[-111] symmetric tilt boundary", "disorientation_deg": 52.7, "series": ["The resistance of grain boundaries in Ta (bcc): symmetric tilt about [-111]", "The resistance of the Σ61 (954)[-111] symmetric tilt boundary in cubic conductors"], "method": "Landauer transmission at zero bias between two semi-infinite perfect crystals, from plane-wave PAW DFT in our DFT code, in r²SCAN, PBEsol, LAK (the meta-GGA of Lebeda, Aschebrock and Kümmel) and PBEsol+SOC (with spin–orbit coupling), all on one structure. The junction's potential comes from a slab of 199 atoms, with about 15 Å or more of each crystal, k-points that span 38 Å or more, a Gaussian smearing of 0.1 eV and no search for lower electronic states. Each crystal's potential comes from a bulk run of its own. The plane waves fade out smoothly around 330 eV in r²SCAN, 300 eV in PBEsol, 570 eV in LAK and 300 eV in PBEsol+SOC. The conductance per area, G, is averaged over the electrons' energies at 300 K, with the atoms at rest, and is summed over 296 inequivalent k-points in r²SCAN, which the program refined. With G₁ and G₂ the perfect crystals' ballistic conductances, the specific resistance is 1/G − (1/G₁ + 1/G₂)/2, a formula that takes the arriving electrons' directions to be randomised. 1 fΩ m² is 10⁻¹⁵ Ω m². In r²SCAN, PBEsol, LAK and PBEsol+SOC we left out the program's second self-consistent run, at 300 K and on refined k-points.", "structure_found_by": "The clean boundary is flat, ordered and at 0 K. 3,420 trials on interatomic potentials, ranked by the learned potential PET-MAD, proposed its forms. r²SCAN relaxed the best in a periodic bicrystal, whose boundaries are about 18 Å apart, and this is the lowest that ended soundly, or the simplest that ties with it. It was then set between two perfect crystals at r²SCAN's lattice, which were held at the offset of that bicrystal's grains, and r²SCAN relaxed the 30 Å between them again, in a slab with about 7 Å or more of each.", "tests": "On 15 ordered grain boundaries in 11 conductors, 25 Å of each crystal in the slab changed the resistance by at most 0.5%. Relaxing a region about 10 Å thicker around each of those boundaries changed its resistance by at most 2%. As a second code, SIESTA with TBtrans repeated 200 of our smaller ordered boundaries in PBEsol, on the same structures and by the same formula. Of those, 95 had a guest, and 183 were drawn at random. It gave no result on 2 more. Our DFT code's whole resistance differed from SIESTA's by a median 1.3%, and by at most 20%.", "lab_check": "This method missed its lab check. As a share of what measured polycrystals show for each boundary crossed, which is itself uncertain by up to twofold, the median resistance of clean coincidence boundaries was about 90% in Al, 20% in Cu and 20% in Ni. Against less certain measurements it was about 50% in Au and 80% in Mo. Aluminium's coherent twin resisted 9 times as much as in its one measurement, in each of two programs. Earlier studies by this method missed too, as real boundaries in bulk metals resisted more than the calculated ones.", "doubts": ["Some of these results are doubtful; see the notes after them."], "results": {"r²SCAN": {"specific_resistance_fOhm_m2": 0.525, "conductance_per_fOhm_m2": 0.9047, "perfect_crystal's_ballistic_conductance_per_fOhm_m2": 1.72, "percent_of_channels_reflected": 47.5, "program's_estimate_of_the_k_sum's_error_in_the_conductance_percent": 0.9}, "PBEsol": {"specific_resistance_fOhm_m2": 0.503, "conductance_per_fOhm_m2": 0.9375, "perfect_crystal's_ballistic_conductance_per_fOhm_m2": 1.77, "percent_of_channels_reflected": 47.1, "program's_estimate_of_the_k_sum's_error_in_the_conductance_percent": 0.9}, "LAK": {"specific_resistance_fOhm_m2": 0.557, "conductance_per_fOhm_m2": 0.8578, "perfect_crystal's_ballistic_conductance_per_fOhm_m2": 1.64, "percent_of_channels_reflected": 47.8, "program's_estimate_of_the_k_sum's_error_in_the_conductance_percent": 0.8}, "PBEsol+SOC": {"specific_resistance_fOhm_m2": 0.514, "conductance_per_fOhm_m2": 0.9252, "perfect_crystal's_ballistic_conductance_per_fOhm_m2": 1.76, "percent_of_channels_reflected": 47.5, "program's_estimate_of_the_k_sum's_error_in_the_conductance_percent": 0.9}}, "range_across_methods_as_percent_of_their_mean": 10.4, "resistivity_that_one_such_boundary_across_a_line_every_10_nm_would_add_uOhm_cm": {"r²SCAN": 5.25, "PBEsol": 5.03, "LAK": 5.57, "PBEsol+SOC": 5.14}, "copper_calculated_likewise": {"boundary": "Σ5 (210)[001] symmetric tilt boundary", "specific_resistance_fOhm_m2": {"r²SCAN": 0.142, "PBEsol": 0.14, "LAK": 0.146}, "this_boundary's_over_that": {"r²SCAN": 3.7, "PBEsol": 3.6, "LAK": 3.8}}, "the_boundary": {"about": "In r²SCAN, for the clean boundary in the periodic bicrystal. A bond joins atoms within 3.99 Å. An atom is disturbed if its neighbours lie, as a root mean square, over a tenth of the shortest bond from their places in either grain. The grains are distorted even in their middles, so the bicrystal's two boundaries interact. ", "lattice_constants_A": [3.305, 3.305, 3.305], "energy_J_m2": 0.803, "excess_volume_A3_per_A2": 0.05, "repeat's_area_A2": 60.3, "the_boundary's_plane_is": "no mirror or glide plane", "disturbed_atoms_per_nm2": 24.9, "net_bonds_missing_per_nm2": 0.0, "shortest_distances_A": {"bicrystal": {"Ta–Ta": 2.65}, "bulk": {"Ta–Ta": 2.86}}}, "its_electrons": {"method": "r²SCAN", "percent_reflected_at_0.15_eV_below_the_Fermi_level_at_it_and_0.15_eV_above": [47, 47, 50], "least_and_most_Bader_charge_e": {"between_the_crystals": {"Ta": [-0.14, 0.09]}, "in_the_lower_crystal": {"Ta": 0.0}}}, "structure": {"repeat_in_the_plane_A": [[2.8621, 0.0, 0.0], [-0.954, 21.075, 0.0]], "lower_crystal": {"fills_the_heights_below_A": 2.763, "vectors_A": [[2.8621, 0.0, 0.0], [-0.954, 21.075, 0.0], [0.0, -4.6641, 0.2992]], "atoms_A": [["Ta", 2.132, 12.973, 8.896]]}, "atoms_between_A": [["Ta", 1.175, 0.901, 2.916], ["Ta", 0.203, 17.309, 3.192], ["Ta", 0.196, 12.616, 3.494], ["Ta", 0.224, 7.948, 3.82], ["Ta", 0.236, 3.32, 4.139], ["Ta", -0.731, 19.749, 4.406], ["Ta", 2.11, 15.05, 4.677], ["Ta", 2.121, 10.34, 5.015], ["Ta", 2.147, 5.713, 5.349], ["Ta", 2.134, 1.098, 5.631], ["Ta", 1.151, 17.501, 5.862], ["Ta", 1.133, 12.769, 6.154], ["Ta", 1.181, 8.084, 6.55], ["Ta", 1.194, 3.501, 6.87], ["Ta", 0.215, 19.938, 7.085], ["Ta", 0.181, 15.23, 7.306], ["Ta", 0.187, 10.48, 7.682], ["Ta", 0.252, 5.883, 8.105], ["Ta", 0.238, 1.283, 8.347], ["Ta", -0.749, 17.684, 8.515], ["Ta", 2.071, 12.939, 8.776], ["Ta", 2.145, 8.225, 9.31], ["Ta", 2.167, 3.679, 9.631], ["Ta", 1.18, 20.119, 9.782], ["Ta", 1.136, 15.414, 9.936], ["Ta", 1.103, 10.63, 10.316], ["Ta", 1.212, 6.053, 10.91], ["Ta", 1.192, 1.454, 11.07], ["Ta", 0.206, 17.861, 11.172], ["Ta", 0.152, 13.129, 11.354], ["Ta", 0.263, 8.372, 12.117], ["Ta", 0.262, 3.832, 12.394], ["Ta", -0.726, 20.272, 12.472], ["Ta", 2.098, 15.592, 12.554], ["Ta", 1.993, 10.812, 12.88], ["Ta", 2.178, 6.188, 13.728], ["Ta", 2.147, 1.576, 13.802], ["Ta", 1.167, 18.0, 13.849], ["Ta", 1.127, 13.321, 13.934], ["Ta", 1.313, 8.513, 15.06], ["Ta", 1.208, 3.928, 15.164], ["Ta", 0.214, 20.364, 15.183], ["Ta", 0.194, 15.729, 15.199], ["Ta", 0.09, 10.991, 15.342], ["Ta", 2.119, 13.461, 16.49], ["Ta", -0.751, 18.052, 16.499], ["Ta", 0.285, 6.222, 16.495], ["Ta", 0.232, 1.613, 16.5], ["Ta", 1.427, 11.053, 17.722], ["Ta", 1.251, 15.731, 17.886], ["Ta", 1.275, 20.361, 17.906], ["Ta", 2.254, 3.922, 17.941], ["Ta", -0.269, 8.543, 18.073], ["Ta", -0.129, 13.336, 19.15], ["Ta", -0.15, 17.991, 19.232], ["Ta", 0.81, 1.563, 19.282], ["Ta", 0.825, 6.179, 19.368], ["Ta", 0.605, 10.753, 20.201], ["Ta", 0.69, 15.574, 20.588], ["Ta", 0.704, 20.248, 20.664], ["Ta", 1.671, 3.806, 20.754], ["Ta", 1.704, 8.337, 21.006], ["Ta", 1.608, 13.082, 21.715], ["Ta", 1.649, 17.836, 21.92], ["Ta", 2.623, 1.422, 22.027], ["Ta", -0.211, 6.015, 22.203], ["Ta", -0.292, 10.595, 22.76], ["Ta", -0.269, 15.376, 23.163], ["Ta", -0.237, 20.082, 23.325], ["Ta", 0.748, 3.638, 23.482], ["Ta", 0.74, 8.187, 23.793], ["Ta", 0.674, 12.902, 24.307], ["Ta", 0.704, 17.65, 24.588], ["Ta", 1.685, 1.247, 24.757], ["Ta", 1.709, 5.849, 25.001], ["Ta", 1.653, 10.449, 25.405], ["Ta", 1.65, 15.195, 25.79], ["Ta", 1.68, 19.901, 26.017], ["Ta", 2.659, 3.464, 26.23], ["Ta", -0.213, 8.055, 26.547], ["Ta", -0.257, 12.736, 26.938], ["Ta", -0.24, 17.464, 27.242], ["Ta", 0.736, 1.06, 27.47], ["Ta", 0.745, 5.678, 27.751], ["Ta", 0.712, 10.307, 28.09], ["Ta", 0.696, 15.009, 28.436], ["Ta", 0.715, 19.709, 28.708], ["Ta", 1.687, 3.281, 28.963], ["Ta", 1.68, 7.905, 29.27], ["Ta", 1.655, 12.57, 29.603], ["Ta", 1.67, 17.273, 29.905], ["Ta", 2.644, 0.869, 30.173], ["Ta", -0.213, 5.507, 30.465], ["Ta", -0.227, 10.156, 30.773], ["Ta", -0.235, 14.836, 31.091], ["Ta", -0.233, 19.518, 31.392], ["Ta", 0.727, 3.099, 31.678], ["Ta", 0.723, 7.748, 31.981], ["Ta", 0.714, 12.409, 32.289]], "upper_crystal": {"fills_the_heights_above_A": 32.432, "vectors_A": [[-2.8621, 0.0, 0.0], [0.954, -21.075, 0.0], [0.0, 4.6641, 0.2992]], "atoms_A": [["Ta", -0.224, 8.102, 26.598]]}}, "notes_on_the_results": {"doubts": ["The bicrystal in which it was searched was distorted even in its grains' middles, so thicker grains may have another form."]}, "run_times": ["r²SCAN relaxation between two leads, in our DFT code (145 atoms): 49 s on one H100.", "r²SCAN transmission in our DFT code (199 atoms): 305 s on one H100.", "PBEsol transmission in our DFT code (199 atoms): 336 s on one H100.", "LAK transmission in our DFT code (199 atoms): 333 s on one H100.", "PBEsol+SOC transmission in our DFT code (199 atoms): 1,947 s on one H100."]}